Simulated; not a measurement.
{"material": "amorphous Al₂Zn₂O₅ on 4H-SiC", "family": "amorphous insulators on GaN and silicon carbide", "design": {"channel": "4H-SiC", "host": "Al", "guest": "Zn", "share": 0.5, "nitrogen": 0}, "what": "one cell of amorphous Al₂Zn₂O₅", "formula": "Al30Zn30O75", "method": "Quenched from the melt with the learned potential PET-MAD, which also gave the vibrations, and relaxed with its cell in r²SCAN (our DFT code). The gap with vibrations is from one snapshot, so its difference from the gap at rest is noisy. A gap is at Γ. It passes over one filled level for every 20 anions, and up to as many empty ones that are spread over fewer than ten atoms. The optical permittivity is from r²SCAN in VASP.", "check_against_measurements": {"summary": "Barriers for holes were compared with 18 photoemission values from three groups, mostly of simple oxides on GaN. A change of insulator within one group's values was 0.63 eV off, against 1.03 eV for predicting no change, but among the metal oxides alone it was hardly better than predicting no change. Barriers for electrons failed the same check (1.6 eV off, no better than no change), and oxynitrides, the interface's own dipole and the other properties are unchecked.", "properties": {"barrier for holes": {"bar": "missed, with an error in a change of 0.63 eV, where 0.5 was allowed and predicting no change gives 1.03", "least_change_taken_as_resolved": "0.65 eV"}}, "failed": {"barrier for electrons": "an error in a change of 1.63 eV, against a bar of 0.50 and 1.60 for predicting no change"}}, "known_limit": "Against 12 measured cases on GaN and SiC, ten of this method's conduction edges were within about 0.8 eV, as often high as low. MgO's was about 3 eV too low, and that of an oxide of Al and Ti 1.5 eV too high. So a change in the barrier for electrons between insulators was no better than predicting none.", "caveats": ["By our own rule, a cell is partly crystallised if its cations' strongest Bragg peak is over half a perfect crystal's. Glassy ones have 0.15 to 0.4 of it, and some lie between.", "The hybrid's gaps of these glasses can miss those of real films by about 2 eV either way. Silica's is 9.9 eV against a measured 8.9 (Afanas'ev and Stesmans, 2000), and MgO's barriers on GaN are 2.3 eV for holes and 0.1 for electrons, against a measured 1.2 and 2.8 (Supardan and colleagues, 2019)."], "quench_ps": 14.4, "partly_crystallised": false, "density_g_cm3": 3.857, "optical_permittivity_zz": 2.993, "gap_ev": {"r2scan": 2.753, "hse06": 4.0, "dielectric_dependent_pbe0": 5.582, "dielectric_dependent_pbe0_with_vibrations": 5.345}, "cations": {"Al": {"anions_around": 4.1, "median_bond_angstrom": 1.767}, "Zn": {"anions_around": 4.033, "median_bond_angstrom": 1.99}}, "largest_force_left_ev_angstrom": 0.049, "structure_from_learned_potential": {"lattice_angstrom": [[11.971, 0.0, 0.0], [0.0, 11.971, 0.0], [0.0, 0.0, 11.971]], "sites_fractional": [["O", 0.52, 0.7912, 0.9562], ["O", 0.2979, 0.8558, 0.8968], ["Zn", 0.4932, 0.648, 0.0612], ["O", 0.484, 0.4621, 0.5567], ["O", 0.0838, 0.159, 0.6506], ["Zn", 0.6488, 0.8257, 0.8587], ["O", 0.5235, 0.6283, 0.3856], ["Al", 0.161, 0.8272, 0.9592], ["Al", 0.6202, 0.476, 0.1467], ["O", 0.1637, 0.9262, 0.6945], ["O", 0.1093, 0.5812, 0.2624], ["Al", 0.7895, 0.6612, 0.1427], ["Al", 0.8674, 0.1533, 0.8474], ["Zn", 0.9945, 0.2456, 0.0589], ["O", 0.6926, 0.6704, 0.832], ["O", 0.6403, 0.6287, 0.1553], ["Zn", 0.0531, 0.2629, 0.7768], ["Zn", 0.5178, 0.9464, 0.4371], ["O", 0.1542, 0.3461, 0.246], ["Al", 0.5812, 0.5353, 0.4788], ["O", 0.9196, 0.6223, 0.7892], ["O", 0.408, 0.2463, 0.6859], ["Zn", 0.2344, 0.9817, 0.1236], ["O", 0.286, 0.4895, 0.6498], ["Al", 0.7954, 0.5168, 0.5322], ["O", 0.408, 0.566, 0.1901], ["O", 0.4239, 0.7117, 0.7354], ["O", 0.1368, 0.7012, 0.6239], ["O", 0.6629, 0.2531, 0.6507], ["Al", 0.3887, 0.8663, 0.2744], ["O", 0.0277, 0.1647, 0.1896], ["O", 0.5336, 0.8651, 0.2975], ["O", 0.1424, 0.9213, 0.4658], ["Al", 0.8496, 0.4623, 0.0023], ["O", 0.5931, 0.4036, 0.2679], ["O", 0.279, 0.0907, 0.5613], ["Al", 0.2443, 0.0237, 0.4312], ["Zn", 0.4719, 0.2883, 0.3208], ["Al", 0.6935, 0.3332, 0.3489], ["Zn", 0.0647, 0.6934, 0.763], ["O", 0.9697, 0.249, 0.4718], ["Zn", 0.1091, 0.4632, 0.1424], ["O", 0.9673, 0.4078, 0.0789], ["Zn", 0.6276, 0.0811, 0.9192], ["Al", 0.3239, 0.2432, 0.8074], ["O", 0.2514, 0.1387, 0.1325], ["Zn", 0.1768, 0.7262, 0.211], ["Al", 0.7809, 0.9067, 0.0562], ["Al", 0.1804, 0.8353, 0.5849], ["O", 0.2475, 0.468, 0.0543], ["Zn", 0.8657, 0.4227, 0.2194], ["O", 0.8907, 0.0005, 0.0444], ["Zn", 0.0118, 0.0007, 0.1468], ["Zn", 0.1326, 0.221, 0.496], ["Al", 0.2362, 0.5895, 0.9725], ["O", 0.3223, 0.7997, 0.5573], ["Al", 0.3556, 0.9891, 0.854], ["O", 0.823, 0.2936, 0.2957], ["O", 0.6989, 0.4455, 0.4491], ["O", 0.8894, 0.019, 0.7916], ["Zn", 0.9138, 0.1603, 0.5949], ["O", 0.5128, 0.4624, 0.0444], ["O", 0.7983, 0.4564, 0.6654], ["O", 0.4272, 0.9421, 0.7344], ["O", 0.6539, 0.9769, 0.0412], ["O", 0.3202, 0.5196, 0.409], ["Zn", 0.5371, 0.3473, 0.6533], ["Zn", 0.5256, 0.3799, 0.9117], ["Al", 0.389, 0.6162, 0.3255], ["Al", 0.9119, 0.4817, 0.7564], ["O", 0.8034, 0.8266, 0.932], ["O", 0.7827, 0.8275, 0.6521], ["Zn", 0.1803, 0.4617, 0.3532], ["Al", 0.3333, 0.4227, 0.5212], ["O", 0.1808, 0.707, 0.0453], ["O", 0.614, 0.22, 0.3895], ["O", 0.844, 0.6123, 0.0113], ["O", 0.37, 0.9002, 0.135], ["O", 0.1778, 0.3769, 0.4972], ["Zn", 0.0182, 0.4062, 0.5289], ["Al", 0.4011, 0.1757, 0.5567], ["O", 0.9757, 0.7784, 0.3696], ["O", 0.7885, 0.0575, 0.581], ["O", 0.044, 0.7991, 0.8774], ["O", 0.7427, 0.4236, 0.0909], ["Zn", 0.503, 0.9282, 0.0565], ["Al", 0.6941, 0.7743, 0.5525], ["Al", 0.7905, 0.964, 0.6964], ["Zn", 0.5575, 0.0208, 0.6796], ["O", 0.7288, 0.2007, 0.8767], ["O", 0.5143, 0.0795, 0.5403], ["O", 0.4049, 0.2802, 0.9225], ["Zn", 0.9718, 0.6228, 0.35], ["Zn", 0.8377, 0.8581, 0.3265], ["O", 0.317, 0.7415, 0.3015], ["O", 0.0383, 0.432, 0.6994], ["Al", 0.8297, 0.6902, 0.8837], ["O", 0.9899, 0.1973, 0.9138], ["Zn", 0.9287, 0.1701, 0.3296], ["O", 0.8791, 0.2476, 0.7294], ["O", 0.3747, 0.6269, 0.9474], ["Zn", 0.6205, 0.7322, 0.3016], ["Zn", 0.6723, 0.1561, 0.5231], ["O", 0.384, 0.2865, 0.4623], ["O", 0.9283, 0.5291, 0.4796], ["O", 0.132, 0.8941, 0.2315], ["O", 0.7278, 0.7832, 0.4112], ["Zn", 0.6654, 0.5556, 0.7356], ["O", 0.6177, 0.4105, 0.7911], ["Al", 0.4031, 0.7487, 0.8753], ["O", 0.1693, 0.57, 0.8426], ["Zn", 0.9668, 0.9361, 0.9091], ["Al", 0.743, 0.3141, 0.7629], ["O", 0.8432, 0.4135, 0.867], ["O", 0.9378, 0.9973, 0.3209], ["Al", 0.0491, 0.9001, 0.3529], ["Zn", 0.2938, 0.6477, 0.6379], ["O", 0.56, 0.8441, 0.5683], ["O", 0.3632, 0.975, 0.3703], ["O", 0.2708, 0.1023, 0.8048], ["O", 0.4508, 0.053, 0.9498], ["O", 0.6634, 0.9756, 0.7842], ["O", 0.2048, 0.3259, 0.8002], ["O", 0.119, 0.9559, 0.0134], ["O", 0.8553, 0.5794, 0.2436], ["O", 0.3992, 0.3067, 0.1781], ["Al", 0.1897, 0.064, 0.6836], ["Al", 0.379, 0.4396, 0.1195], ["O", 0.1773, 0.1339, 0.3638], ["Al", 0.1679, 0.2029, 0.2332], ["Al", 0.1804, 0.4596, 0.7465], ["Al", 0.4347, 0.8252, 0.6439], ["O", 0.68, 0.6191, 0.5674], ["Zn", 0.3788, 0.1923, 0.0562], ["O", 0.7919, 0.8075, 0.1674]]}, "structure_after_r2scan": {"lattice_angstrom": [[12.046, 0.162, 0.146], [0.162, 11.787, -0.076], [0.146, -0.076, 12.045]], "sites_fractional": [["O", 0.5198, 0.789, 0.9568], ["O", 0.3003, 0.855, 0.8966], ["Zn", 0.4941, 0.6491, 0.0614], ["O", 0.4796, 0.4637, 0.5542], ["O", 0.0839, 0.1591, 0.6519], ["Zn", 0.6488, 0.83, 0.8613], ["O", 0.5216, 0.6286, 0.387], ["Al", 0.1635, 0.8304, 0.9603], ["Al", 0.6237, 0.4737, 0.1462], ["O", 0.1663, 0.9249, 0.6939], ["O", 0.1097, 0.5829, 0.2605], ["Al", 0.7895, 0.6621, 0.144], ["Al", 0.8606, 0.1573, 0.8452], ["Zn", 0.9937, 0.2371, 0.0593], ["O", 0.6924, 0.6711, 0.8353], ["O", 0.642, 0.6285, 0.1558], ["Zn", 0.0496, 0.263, 0.7792], ["Zn", 0.5185, 0.946, 0.4333], ["O", 0.1497, 0.3461, 0.2479], ["Al", 0.5789, 0.5347, 0.479], ["O", 0.9208, 0.627, 0.7901], ["O", 0.4068, 0.2458, 0.6844], ["Zn", 0.2363, 0.9807, 0.1269], ["O", 0.2844, 0.4832, 0.6508], ["Al", 0.7924, 0.5136, 0.5312], ["O", 0.4114, 0.5685, 0.1903], ["O", 0.4289, 0.7054, 0.7349], ["O", 0.1395, 0.697, 0.6261], ["O", 0.6644, 0.2601, 0.6435], ["Al", 0.3908, 0.866, 0.2741], ["O", 0.0292, 0.1621, 0.1904], ["O", 0.5345, 0.8633, 0.2947], ["O", 0.1439, 0.9181, 0.4669], ["Al", 0.8536, 0.4597, 0.002], ["O", 0.595, 0.4031, 0.2677], ["O", 0.2801, 0.0895, 0.5612], ["Al", 0.2428, 0.0223, 0.4326], ["Zn", 0.4757, 0.2863, 0.3183], ["Al", 0.6939, 0.3305, 0.3472], ["Zn", 0.0655, 0.6955, 0.7656], ["O", 0.9695, 0.2513, 0.4745], ["Zn", 0.1103, 0.4611, 0.1406], ["O", 0.9716, 0.4057, 0.0763], ["Zn", 0.6231, 0.0859, 0.916], ["Al", 0.3229, 0.2445, 0.8075], ["O", 0.2557, 0.1393, 0.1367], ["Zn", 0.1798, 0.7265, 0.2112], ["Al", 0.7787, 0.9103, 0.0585], ["Al", 0.1821, 0.8311, 0.5845], ["O", 0.2528, 0.4683, 0.057], ["Zn", 0.8689, 0.4221, 0.2186], ["O", 0.8901, 0.0006, 0.0492], ["Zn", 0.0119, 0.9955, 0.1479], ["Zn", 0.1306, 0.2218, 0.4999], ["Al", 0.2401, 0.5881, 0.9722], ["O", 0.325, 0.7925, 0.559], ["Al", 0.3563, 0.9891, 0.8546], ["O", 0.8258, 0.2936, 0.2953], ["O", 0.698, 0.4428, 0.4494], ["O", 0.8833, 0.0183, 0.7925], ["Zn", 0.9129, 0.1607, 0.594], ["O", 0.5191, 0.4607, 0.0452], ["O", 0.798, 0.4586, 0.6654], ["O", 0.4282, 0.9388, 0.7348], ["O", 0.6514, 0.982, 0.039], ["O", 0.3201, 0.5185, 0.4067], ["Zn", 0.5321, 0.3497, 0.6531], ["Zn", 0.5233, 0.3821, 0.9081], ["Al", 0.3898, 0.6166, 0.327], ["Al", 0.9089, 0.4851, 0.7551], ["O", 0.8025, 0.8288, 0.9334], ["O", 0.7821, 0.8259, 0.6479], ["Zn", 0.1816, 0.4635, 0.3516], ["Al", 0.3313, 0.4215, 0.5183], ["O", 0.1839, 0.7092, 0.0454], ["O", 0.6175, 0.2148, 0.3854], ["O", 0.8443, 0.612, 0.0126], ["O", 0.3729, 0.8979, 0.136], ["O", 0.1773, 0.3784, 0.4955], ["Zn", 0.0194, 0.4113, 0.5297], ["Al", 0.4012, 0.1736, 0.5552], ["O", 0.9742, 0.7807, 0.3735], ["O", 0.7907, 0.0568, 0.5805], ["O", 0.0494, 0.8047, 0.8798], ["O", 0.7493, 0.4201, 0.0933], ["Zn", 0.5032, 0.9312, 0.0563], ["Al", 0.6943, 0.7747, 0.5503], ["Al", 0.7898, 0.9637, 0.6953], ["Zn", 0.5583, 0.0094, 0.6726], ["O", 0.7207, 0.2068, 0.8718], ["O", 0.5173, 0.0777, 0.5381], ["O", 0.4026, 0.284, 0.9201], ["Zn", 0.9699, 0.6234, 0.3488], ["Zn", 0.8372, 0.8603, 0.3272], ["O", 0.3167, 0.7439, 0.3033], ["O", 0.0376, 0.433, 0.7008], ["Al", 0.8261, 0.6885, 0.8869], ["O", 0.9807, 0.1968, 0.9127], ["Zn", 0.9302, 0.1707, 0.3328], ["O", 0.8761, 0.2488, 0.7285], ["O", 0.3786, 0.6217, 0.9457], ["Zn", 0.622, 0.7275, 0.3024], ["Zn", 0.6735, 0.1554, 0.5209], ["O", 0.3854, 0.2837, 0.4605], ["O", 0.9244, 0.5305, 0.4782], ["O", 0.1312, 0.894, 0.2342], ["O", 0.7262, 0.7837, 0.4092], ["Zn", 0.6584, 0.5631, 0.7327], ["O", 0.6127, 0.4168, 0.7865], ["Al", 0.4071, 0.7449, 0.8753], ["O", 0.1715, 0.5704, 0.8454], ["Zn", 0.9602, 0.9364, 0.9097], ["Al", 0.7395, 0.32, 0.7559], ["O", 0.8409, 0.4183, 0.8654], ["O", 0.9365, 0.9994, 0.3259], ["Al", 0.0487, 0.9011, 0.3572], ["Zn", 0.2973, 0.6429, 0.6428], ["O", 0.5596, 0.8447, 0.5687], ["O", 0.3643, 0.977, 0.3705], ["O", 0.271, 0.1025, 0.8044], ["O", 0.4488, 0.0544, 0.9487], ["O", 0.6608, 0.9765, 0.7822], ["O", 0.1999, 0.3246, 0.8037], ["O", 0.1231, 0.9607, 0.019], ["O", 0.8541, 0.5816, 0.245], ["O", 0.4056, 0.3066, 0.1768], ["Al", 0.1918, 0.064, 0.6846], ["Al", 0.3842, 0.4409, 0.1193], ["O", 0.1732, 0.1317, 0.3656], ["Al", 0.1651, 0.201, 0.2359], ["Al", 0.1772, 0.4586, 0.7475], ["Al", 0.4346, 0.8201, 0.6438], ["O", 0.6754, 0.6194, 0.5667], ["Zn", 0.3785, 0.1941, 0.0547], ["O", 0.7903, 0.8107, 0.1686]]}, "run_times": ["r²SCAN and HSE06 on the channel's crystal in our DFT code (8 atoms): 8 s on 16 vCPUs (Intel Xeon).", "melt, quench and vibrations of the glass with PET-MAD, 6 runs (135 atoms): 1,698 to 4,208 s each on 4 vCPUs (AMD EPYC, Intel Xeon).", "r²SCAN relaxation of the glass in our DFT code, 6 runs (135 atoms): 118 to 865 s each on 16 vCPUs (AMD EPYC, Intel Xeon).", "levels of the glass in our DFT code, once with HSE06 and twice with dielectric-dependent PBE0, 6 runs (135 atoms): 339 to 530 s each on 16 vCPUs (AMD EPYC).", "melt and quench of the insulator on the channel with PET-MAD, 10 runs (306 atoms): 753 to 2,577 s each on 16 vCPUs (AMD EPYC, Intel Xeon).", "r²SCAN relaxation of the stack in our DFT code, 10 runs (402 atoms): 156 to 491 s each on 16 vCPUs (AMD EPYC, Intel Xeon)."]}